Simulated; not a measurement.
{"formula": "Sm2Mn3Cu9P7", "space_group": "P-6", "property": "Bader charges", "method": {"name": "r²SCAN, with Bader's analysis of the density", "program": "our DFT code", "known_error": "In our tests on ten compounds of lanthanides with 4f in the core, our DFT code's charge on the lanthanide was 0.03 to 0.08 e higher than VASP's, and no other element's differed by more."}, "notes": ["Sites are numbered by element in the order of the structure's list, and are given only where an element's atoms differ by 0.05 e or more.", "A Bader charge is not an oxidation state: in a salt it's usually smaller, and in an alloy it also counts how the atoms share the space.", "Our own script averages the atoms' charges, and gives any maximum of the density on a bond between two like atoms of a non-metal or metalloid to those atoms.", "Electrons between the atoms, as in an electride, count as an atom's unless the density has a maximum there.", "The remaining notes are on the crystal's structure and ground state.", "Sm is calculated as trivalent, with its 4f electrons held in the core, so their moment and levels are left out. Its PAW file is pslibrary's, regenerated with an added f projector that was set by agreement with VASP.", "r²SCAN can give a metal moments that are too large, or that the real one lacks, and can choose the wrong order."], "caution": "The crystal's structure or ground state is in some doubt; see the notes after the results.", "values": {"mean_charges_e": {"Sm": 1.64, "Mn": 0.99, "Cu": 0.18, "P": -1.12}, "charges_of_unlike_sites_e": {"P1": -1.21, "P2": -1.1, "P3": -1.12}, "mean_basin_volumes_Å3": {"Sm": 17.1, "Mn": 11.2, "Cu": 11.8, "P": 18.2}}, "structure": {"cell": {"a": 9.549, "c": 3.814}, "sites": [["Sm", "1a", 0, 0, 0], ["Sm", "1d", "1/3", "2/3", 0.5], ["Mn", "3j", 0.4473, 0.2077, 0], ["Cu", "3j", 0.0948, 0.7194, 0], ["Cu", "3k", 0.0426, 0.2843, 0.5], ["Cu", "3k", 0.5029, 0.4511, 0.5], ["P", "1f", "2/3", "1/3", 0.5], ["P", "3j", 0.0798, 0.4554, 0], ["P", "3k", 0.2491, 0.2104, 0.5]], "relaxed_in": "r²SCAN", "starting_structure": "a measured one from the Crystallography Open Database"}, "ground_state": {"method": "r²SCAN", "program": "our DFT code", "energy_above_hull_meV_per_atom": 0, "magnetic_order_without_4f_moments": "ferrimagnetic", "kind_of_order_is_decided_in_this_method": false}, "notes_on_the_results": {"notes": ["The remaining notes are on the crystal's structure and ground state.", "The magnetic order is undecided, since the lowest states are too close to rank with confidence.", "A non-collinear magnetic order, of which none was calculated, is likely to be lower.", "In its magnetic order, a distortion shifts atoms by up to 0.03 Å, which is averaged out in the structure that is given."]}, "run_times": {"this_property": ["Our DFT code, r²SCAN single point with Bader charges (21 atoms, 468 k-points, spin-polarised): 3.7 min on 16 vCPUs (AMD EPYC)."]}}